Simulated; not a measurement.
{"formula": "SrMg9Pt2", "space_group": "I4_1/amd", "property": "Bader charges", "method": {"name": "r²SCAN, with Bader's analysis of the density", "program": "our DFT code", "known_error": "In our tests on over 100 crystals, our DFT code's and VASP's mean charges of an element differed by 0.01 e in the median, and by about 0.3 e at most, in perchlorates, where our DFT code's match a calculation with all the electrons."}, "notes": ["Sites are numbered by element in the order of the structure's list, and are given only where an element's atoms differ by 0.05 e or more.", "A Bader charge is not an oxidation state: in a salt it's usually smaller, and in an alloy it also counts how the atoms share the space.", "Our own script averages the atoms' charges, and gives any maximum of the density on a bond between two like atoms of a non-metal or metalloid to those atoms.", "Electrons between the atoms, as in an electride, count as an atom's unless the density has a maximum there.", "The values leave out spin–orbit coupling."], "values": {"mean_charges_e": {"Sr": 1.31, "Mg": 0.94, "Pt": -4.91}, "charges_of_unlike_sites_e": {"Mg1": 1.41, "Mg2": 0.89}, "mean_basin_volumes_Å3": {"Sr": 23.1, "Mg": 13.3, "Pt": 59.8}}, "structure": {"origin_choice": 2, "cell": {"a": 11.702, "c": 7.662}, "sites": [["Sr", "4a", 0, 0.75, 0.125], ["Mg", "4b", 0, 0.25, 0.375], ["Mg", "32i", 0.1233, 0.0513, 0.1974], ["Pt", "8d", 0, 0, 0.5]], "relaxed_in": "r²SCAN", "starting_structure": "a calculated one from the Alexandria database"}, "ground_state": {"method": "r²SCAN", "program": "our DFT code", "energy_above_hull_meV_per_atom": 39, "magnetic_order": "none"}, "run_times": {"this_property": ["Our DFT code, r²SCAN single point with Bader charges (24 atoms, 180 k-points): 36 s on 16 vCPUs (Intel Xeon)."]}}